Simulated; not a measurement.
{"formula": "RbTl3F6", "space_group": "P2_1/c", "property": "orbital make-up of the electronic states", "method": {"name": "r²SCAN, with Löwdin's projections of the states", "program": "our DFT code", "known_error": "In our tests on 61 crystals, our DFT code and VASP agreed within 0.05 eV on a centre and 1 point on a share nine times in ten, but another choice of orbitals often changes a share by 10 to 60% of itself, and typically moves a centre by 0.1 eV, or by 0.3 for an early metal's d and 0.7 for a metal's p."}, "notes": ["Our DFT code projects the states on free atoms' orbitals, made orthogonal by Löwdin's method, and our own script averages over energy, so counts and shares are approximate.", "A shell's centre is the mean energy of the middle 80% of its filled states, over all its element's atoms, and its marks are the means around their 10% and 90% points. Its count includes its share of the bonds, so a formally empty shell has one too.", "What a shell has below the lowest energy that is counted, as in the 2s bands of N, O and F, is left out, so its count can be short.", "Energies are from the valence-band top, and states are counted down to −12 eV, or −17 for Rb 4p and Tl 6s. A shell may have gaps between its marks, so its centre is a mean and needn't be a level. Weight in a distant band can pull a mark far out, and the centre too.", "The shares of the highest filled and the lowest empty state are means over any states that are degenerate with them. Those within 0.3 eV can differ, since a flatter band nearby can outweigh that state.", "The rest of the states lies in shells that aren't named, such as most elements' outer s, or in no orbital, as between the atoms. Most metals' empty p shells aren't projected on, so their neighbours' counts and shares take in part of that weight.", "These states are calculated without spin–orbit coupling, which would split Rb 4p and Tl 6p.", "The remaining notes are on the crystal's structure and ground state.", "The gap of a halide in r²SCAN is typically 25 to 35% too narrow, by our tests."], "structure": {"cell": {"a": 6.243, "b": 7.052, "c": 11.158, "beta": 123.44}, "sites": [["Rb", "2a", 0, 0, 0], ["Tl", "2d", 0.5, 0, 0.5], ["Tl", "4e", 0.2199, 0.0453, 0.7317], ["F", "4e", 0.1797, 0.1509, 0.4859], ["F", "4e", 0.242, 0.7413, 0.9163], ["F", "4e", 0.3807, 0.0809, 0.283]], "relaxed_in": "r²SCAN", "starting_structure": "a calculated one from the Alexandria database"}, "values": {"filled_shells": {"Rb 4p": {"electrons_per_atom": 5.9, "centre_eV": -8.13, "lower_mark_eV": -8.2, "upper_mark_eV": -7.9}, "Tl 6s": {"electrons_per_atom": 1.4, "centre_eV": -2.43, "lower_mark_eV": -5.1, "upper_mark_eV": -0.1}, "Tl 6p": {"electrons_per_atom": 0.5, "centre_eV": -2.84, "lower_mark_eV": -4.6, "upper_mark_eV": -1.3}, "F 2p": {"electrons_per_atom": 5.6, "centre_eV": -2.34, "lower_mark_eV": -4.0, "upper_mark_eV": -1.3}}, "shares_within_0.3_eV_of_the_valence_band_top_percent": {"Tl 6s": 49, "F 2p": 46, "Tl 6p": 3, "the rest": 2}, "shares_within_0.3_eV_of_the_conduction_band_bottom_percent": {"Tl 6s": 43, "F 2p": 30, "Tl 6p": 20, "the rest": 7}, "shares_of_the_highest_filled_state_percent": {"Tl 6s": 51, "F 2p": 46, "Tl 6p": 1, "the rest": 1}, "shares_of_the_lowest_empty_state_percent": {"Tl 6s": 38, "F 2p": 28, "Tl 6p": 24, "the rest": 10}}, "ground_state": {"method": "r²SCAN", "program": "our DFT code", "energy_above_hull_meV_per_atom": 8, "magnetic_order": "none"}, "notes_on_the_results": {"notes": ["The highest energy at which Rb 4p holds most of the states is −8.01 eV, and the next band begins 2.55 eV above that."]}, "run_times": {"this_property": ["Our DFT code, r²SCAN single point with density of states (20 atoms, 48 k-points, 432-point k-mesh for the density of states): 39 s on 16 vCPUs (Intel Xeon)."]}}